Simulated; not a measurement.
{"formula": "Rb2GeO2Se", "space_group": "C2/m", "property": "refractive index and optical absorption", "method": {"name": "r²SCAN+rVV10 by independent particles, moved to HSE06's gap, without excitons, local fields, phonons or spin–orbit coupling", "program": "dft", "known_error": "In our tests on 54 crystals with direct gaps over 1.2 eV, it missed the refractive index measured below the gap by 3% on average, while Abbe numbers were about a quarter too high, and absorption near the edge was often only half the measured."}, "notes": ["The onsets share the error of HSE06's gap. In our tests on 150 semiconductors to which it gave 1 to 4 eV, HSE06 missed the measured gap by 0.3 eV on average, and was up to about 1 eV too narrow in ionic ones.", "The remaining notes are on the crystal's structure and ground state.", "The gap in r²SCAN+rVV10 is typically 20 to 30% too narrow, by our tests."], "structure": {"cell": {"a": 13.052, "b": 6.661, "c": 8.543, "beta": 127.06}, "sites": [["Rb", "4i", 0.0962, 0, 0.307], ["Rb", "4i", 0.3646, 0, 0.2618], ["Ge", "4i", 0.387, 0, 0.8203], ["O", "4g", 0, 0.3093, 0], ["O", "4i", 0.3796, 0, 0.6133], ["Se", "4i", 0.1938, 0, 0.7704]], "relaxed_in": "r²SCAN+rVV10", "starting_structure": "a calculated one from the Open Quantum Materials Database"}, "values": {"refractive_index_at_long_wavelengths": 1.79, "electronic_permittivity": 3.21, "refractive_index_at_589_nm": 1.83, "refractive_index_at_589_nm_by_polarisation": {"along b": 1.74, "nearly perpendicular to the ab plane": 1.8, "at 9° from a": 1.96}, "birefringence_at_long_wavelengths": 0.194, "birefringence_at_589_nm": 0.221, "abbe_number": 25, "onset_of_direct_absorption_at_1_per_μm_eV": 3.88, "onset_above_band_gap_eV": 0.18, "onset_of_direct_absorption_at_10_per_μm_eV": 5.12, "direct_absorption_at_589_nm_per_μm": 0, "efficiency_of_an_ideal_solar_cell_0.5_μm_thick_by_direct_absorption_percent": 0.3}, "ground_state": {"method": "r²SCAN+rVV10", "program": "dft", "energy_above_hull_meV_per_atom": 51, "magnetic_order": "none"}, "notes_on_the_results": {"notes": ["Every transition is moved up by 0.71 eV, which makes the least direct gap 3.71 eV, as in HSE06. That is also its band gap, to within 0.02 eV.", "The transition across r²SCAN+rVV10's least direct gap, at Γ, is weak: its Kane energy 2|p|²/m is 0.91 eV, as a mean over polarisations. The first transition at that point whose mean Kane energy is 1 eV or more lies 0.91 eV higher.", "Some polarisation reaches 1 per μm at 3.73 eV, and at 4.57 eV all of them do, a spread of 0.85 eV. The first polarisation lies nearly perpendicular to the ab plane and the last at 5° from a, 82° apart.", "Up to 11 eV, the mean ε₂, smoothed by 0.1 eV, has peaks of 4.1 at 6.5 eV, 3.8 at 8.0 eV and 3.0 at 9.6 eV."]}, "run_times": {"this_property": ["HSE06 single point with band energies (12 atoms, 36 k-points, bands at 5 k-points): 19 s on 16 vCPUs (Intel Xeon).", "r²SCAN+rVV10 single point with independent-particle optics (12 atoms, 60 k-points, 30-point k-mesh for the optics, 115 bands, k·p interpolation between the k-points): 80 s on 4 vCPUs (Intel Xeon).", "r²SCAN+rVV10 single point with independent-particle optics (12 atoms, 60 k-points, 1 k-point for the optics, 25 empty bands): 48 s on 4 vCPUs (Intel Xeon).", "Together these used 14 vCPU-minutes."]}}